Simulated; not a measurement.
{"formula": "Sr3AgO4", "space_group": "P4/mmm", "property": "plasma frequency and Fermi velocity", "method": {"name": "r²SCAN", "program": "The DFT code and BoltzTraP2 26.3.1", "known_error": "In our tests on 28 metals, its plasma frequencies missed the measured ones by 13% in the median and were mostly too high, most of all in the magnets Fe and FeSn, at 1.7 and 2.6 times the measured."}, "notes": ["BoltzTraP2 interpolated the bands from 220 irreducible k-points. The sums over the Fermi surface are at 300 K, without spin–orbit coupling. The plasma frequency is Drude's, unscreened. All electrons are taken to have one mean free path λ, which isn't calculated. Correlations that make electrons heavier are left out.", "These are the figures of the magnetic order that is given, and can change much with that order.", "The remaining notes are on the crystal's structure and ground state.", "Without a U, r²SCAN can turn an insulating oxide or halide with moments into a metal.", "r²SCAN can give a metal moments that are too large, or that the real one lacks, and can choose the wrong order."], "caution": "Some of these results are doubtful; see the notes after them.", "structure": {"cell": {"a": 3.603, "c": 9.933}, "sites": [["Ag", "1a", 0, 0, 0], ["Sr", "1b", 0, 0, 0.5], ["Sr", "2h", 0.5, 0.5, 0.2355], ["O", "1c", 0.5, 0.5, 0], ["O", "1d", 0.5, 0.5, 0.5], ["O", "2g", 0, 0, 0.238]], "relaxed_in": "r²SCAN", "starting_structure": "a calculated one from the Alexandria database"}, "values": {"plasma_frequency_eV": 2.05, "rms_fermi_velocity_1e5_m_per_s": 5.01, "resistivity_times_mean_free_path_1e-16_ohm_m2": 59.9, "lowest_plasma_frequency_eV": 0.05, "highest_plasma_frequency_eV": 2.51, "resistivity_times_mean_free_path_along_best_axis_1e-16_ohm_m2": 40.0, "resistivity_times_mean_free_path_along_worst_axis_1e-16_ohm_m2": null}, "ground_state": {"method": "r²SCAN", "program": "dft", "energy_above_hull_meV_per_atom": 98, "magnetic_order": "antiferromagnetic", "kind_of_order_is_decided_in_this_method": false}, "notes_on_the_results": {"notes": ["The plasma frequency is 2.51 eV in the ab plane and 0.05 along c, with a root mean square of 2.05. On their own k-mesh, these sums have 0.10 states per eV and atom at the Fermi level.", "The resistivity times λ is 40.0 × 10⁻¹⁶ Ω m² in the ab plane and 67000 along c, with a harmonic mean of 59.9. A product of over 999 isn't given as a value, since it is only rough, and the k-mesh's noise can make it far too low.", "A plasma frequency under 0.2 eV may be mostly the k-mesh's noise.", "The remaining notes are on the crystal's structure and ground state.", "The magnetic order is undecided, since the lowest states are too close to rank with confidence.", "Its largest moments lie on anions, and r²SCAN could have missed a gap that needs a distortion, or an order of the orbitals or charges."]}, "run_times": {"this_property": ["r²SCAN single point with band energies, 5 runs (16 atoms, 392 k-points, spin-polarised): from 19 s (bands at 45 k-points) to 2.6 min (bands at 320 k-points) on 16 vCPUs, summing to 4.9 min.", "BoltzTraP2, band interpolation and Boltzmann transport, 3 runs (16 atoms, 8 bands): from 3 s (45 irreducible k-points) to 4 s (220 irreducible k-points) on 4 vCPUs (Intel Xeon), summing to 10 s.", "Together these used 79 vCPU-minutes."]}}